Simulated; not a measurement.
{"material": "amorphous SiO₂/largely crystalline HfO₂ with an oxide layer of 50% Pm and 50% Sm, at 10.9×10¹⁴ cations/cm²", "family": "thinner and thicker dipole layers between amorphous silica and largely crystalline hafnia", "design": {"dopant": "Pm", "codopant": "Sm", "share": 50, "cations": 12}, "added_cations_1e14_per_cm2": {"Pm": 5.44, "Sm": 5.44}, "method": "Learned potentials made this structure. NEP89 quenched the two films, and PET-MAD relaxed them, and then, with every mass set to 25 u, melted the middle of the stack at 5000 K, held it at 3200 K for 4.5 ps, cooled it to 1400 K in 9 ps and then to 100 K, and relaxed it. r²SCAN in our DFT code at 500 eV (PAW, Γ point, dipole correction) then relaxed it for up to 12 steps, towards 0.12 eV/Å. Atoms tagged 0 stayed where the potentials put them, and those tagged 2 moved as one body. The undoped stacks' and crystalline oxides' values were calculated beforehand in our DFT code, with the same PAW files. A threshold shift is the vacuum step of a blank, which is the same stack with a layer of HfO₂, less this stack's. The learned potential is poor for open 4f shells, so it melted La in place of Pm, and only the DFT relaxation tells the two apart. There Pm is trivalent, with its 4f electrons held in the core, so their levels are left out of the gap. The learned potential is poor for open 4f shells, so it melted Y in place of Sm, and only the DFT relaxation tells the two apart. There Sm is trivalent, with its 4f electrons held in the core, so their levels are left out of the gap. The blank's layer has as many cations as this one. What HSE06 adds to the blank is taken from a blank with eight. No cell was tested for whether bonds still join the silica to the hafnia.", "check_against_measurements": "At this dose the method failed its check. With La, Al and Y, mean shifts from the blank were 0.37 V off, where predicting no shift gives 0.29, though the three came out in the measured order. From the stack with no layer, which wasn't the check's zero, they were 0.20 V off. The measured values were interpolated or scaled from other doses, and the other elements and quantities are unchecked at this one. No measured shift was compared for Pm. No measured shift was compared for Sm.", "limits": "There is no silicon channel, gate metal or fixed charge, and the layer was put at the interface by hand. The potentials have no explicit long-range electrostatics. PET-MAD's energies favour large dipoles more than r²SCAN's do, so it probably exaggerates differences between layers. The slab's free faces can set its gap. The melt's height is fixed by an assumed volume for each oxide, which the added thickness mostly repeats.", "note": "This is one small glass. Its step scatters from glass to glass by 0.6 to 1.2 V, depending on the layer, so only the mean of many is a prediction. A state's shares are as our DFT code divides it among the atoms, and another division would give other shares.", "caution": "Some of these results are doubtful; see the notes after them.", "zero_of_the_shifts": "The blank only adds HfO₂ to HfO₂, which should shift nothing, yet its vacuum step lies 0.41 ± 0.05 V from that of the stack with no layer, for an unknown cause. So the zero of these shifts is unsure by about that much, and those from the blank were mostly more negative than the measured ones.", "threshold_shift_of_all_cells_V": {"mean": -0.766, "standard_error": 0.071, "cells": 128, "mean_from_the_stack_with_no_layer": -0.356}, "r2SCAN": {"vacuum_step_hafnia_less_silica_eV": -1.887, "slab_gap_eV": 4.243, "highest_filled_state_shares": {"O": 0.96, "Si": 0.0, "Hf": 0.02, "Pm": 0.01, "Sm": 0.02}, "lowest_empty_state_shares": {"O": 0.43, "Si": 0.0, "Hf": 0.52, "Pm": 0.02, "Sm": 0.02}, "threshold_shift_V": 0.083, "largest_force_left_eV_per_angstrom": 0.075, "dopants": {"Pm": {"effective_coordination_number": 5.66, "oxygen_bond_angstrom": 2.386, "share_of_its_oxygens_on_Si": 0.47, "share_of_its_oxygens_on_Hf": 0.47}, "Sm": {"effective_coordination_number": 5.3, "oxygen_bond_angstrom": 2.331, "share_of_its_oxygens_on_Si": 0.45, "share_of_its_oxygens_on_Hf": 0.52}}, "Si_O_Si_bridges": 39, "oxygens_on_one_Si": 18, "O_O_bonds": 0}, "structure_from_the_learned_potentials": {"cell_angstrom": [10.5, 10.5, 31.0], "elements": "O O Si O O O O Si O O O Si O O O Si O Si Si O O O O O O O Si O Si Si O O O Si O O Si O Si O Si O O O O Si O O Si O Si O O O O Si O O Si O O Si Si O O Si Si O Si Si O O O O Hf O O O O O O O O O Hf Hf O Hf Hf O O Hf O Hf O O O Hf O Hf Hf O O O O O O Hf Hf O O O Hf Hf O O Hf O Hf O O Hf O O O Hf O O O O Hf Hf O Hf O O O Hf O O O O Hf Hf Pm O Sm Sm Pm O O Sm O O Sm Pm O Pm O Pm Sm O O O Sm O O O O O O O Pm O", "tags": "100010011000011001001011001001101010111110011001111100111000010011110011221211122212221211122112112121212221221112121211222212211112221121112121111111111111111111111111111111", "positions_angstrom": [[6.383, 9.14, 10.086], [10.329, 9.98, 5.645], [3.38, 1.358, 6.348], [6.757, 5.049, 8.542], [0.692, 9.066, 10.135], [6.169, 8.656, 5.845], [4.841, 9.188, 8.027], [6.288, 0.798, 14.557], [2.313, 1.149, 13.403], [3.032, 5.545, 5.42], [8.821, 7.913, 5.721], [7.364, 7.682, 6.389], [7.902, 3.769, 6.573], [8.195, 7.404, 10.459], [3.257, 2.055, 10.682], [0.332, 0.782, 6.464], [10.494, 8.426, 7.754], [4.197, 2.081, 9.361], [10.331, 9.633, 8.843], [9.469, 2.91, 8.569], [9.071, 4.94, 10.373], [4.723, 3.605, 9.17], [4.805, 5.983, 10.29], [5.377, 0.953, 9.552], [10.488, 4.592, 6.865], [1.016, 7.548, 5.455], [10.066, 3.764, 9.86], [3.54, 8.05, 6.083], [9.413, 3.357, 7.009], [3.847, 6.502, 11.498], [9.376, 2.138, 16.252], [0.295, 0.471, 8.067], [0.06, 2.919, 11.124], [10.304, 8.426, 6.123], [2.457, 7.039, 10.822], [1.853, 0.997, 6.028], [1.164, 7.936, 11.206], [5.704, 1.65, 15.827], [1.172, 0.901, 14.524], [7.925, 0.765, 14.616], [1.599, 8.575, 14.247], [9.912, 2.078, 6.141], [6.963, 6.157, 6.085], [6.438, 4.121, 11.083], [0.902, 4.591, 9.345], [3.625, 4.202, 6.186], [1.872, 6.428, 7.586], [0.7, 9.866, 14.72], [7.7, 8.519, 9.424], [3.831, 9.543, 10.475], [5.727, 4.71, 9.78], [1.602, 8.716, 12.582], [3.558, 1.579, 7.955], [3.666, 2.724, 5.497], [3.35, 5.153, 12.436], [5.044, 9.843, 9.489], [5.644, 9.818, 14.654], [4.324, 0.111, 5.881], [2.386, 6.914, 6.102], [5.187, 4.408, 6.554], [7.48, 7.823, 7.988], [8.94, 6.268, 11.282], [4.714, 9.126, 6.426], [2.556, 3.998, 7.41], [8.013, 4.477, 20.051], [8.973, 2.016, 14.706], [3.282, 4.866, 14.104], [10.409, 1.77, 13.941], [6.7, 4.818, 6.931], [1.29, 4.928, 7.822], [8.345, 3.362, 14.076], [8.789, 9.724, 9.305], [6.356, 5.772, 25.515], [1.106, 8.526, 23.755], [2.924, 3.189, 19.448], [1.098, 5.798, 23.564], [6.535, 5.304, 16.554], [1.158, 10.031, 19.824], [8.134, 9.561, 19.806], [4.61, 8.528, 23.743], [4.608, 0.553, 23.558], [6.356, 0.522, 25.511], [2.792, 4.343, 17.492], [2.854, 5.774, 25.509], [9.859, 9.646, 24.052], [8.104, 1.809, 25.148], [2.873, 4.788, 21.869], [8.105, 7.058, 25.145], [0.94, 0.63, 21.487], [3.935, 1.972, 18.082], [4.103, 7.183, 19.517], [4.606, 1.811, 25.142], [4.605, 3.277, 23.753], [4.796, 0.509, 21.371], [9.683, 5.131, 16.378], [9.856, 8.211, 25.58], [6.234, 4.52, 21.919], [8.124, 0.173, 21.424], [6.354, 8.213, 25.567], [4.472, 5.992, 21.307], [4.606, 7.063, 25.137], [8.322, 6.799, 18.577], [6.354, 2.963, 25.576], [6.746, 1.486, 20.618], [1.102, 3.274, 23.752], [9.853, 5.769, 25.515], [8.112, 8.523, 23.755], [2.821, 8.712, 20.141], [9.851, 4.393, 24.045], [9.852, 2.961, 25.573], [1.373, 7.348, 19.492], [9.573, 1.528, 20.741], [8.076, 5.912, 21.449], [2.852, 4.394, 24.045], [9.904, 9.806, 21.981], [2.859, 8.212, 25.566], [1.206, 0.263, 17.797], [9.859, 0.52, 25.524], [10.259, 3.371, 20.225], [1.259, 4.692, 19.773], [2.853, 2.962, 25.572], [2.859, 9.645, 24.041], [8.111, 0.547, 23.567], [4.607, 5.798, 23.56], [9.958, 4.533, 21.885], [1.104, 1.809, 25.144], [2.86, 0.521, 25.509], [2.617, 9.36, 17.807], [1.193, 2.138, 18.577], [4.509, 9.862, 19.774], [6.157, 3.381, 20.204], [6.356, 4.394, 24.047], [8.102, 3.27, 23.752], [1.103, 7.06, 25.144], [4.328, 2.33, 20.766], [9.762, 6.986, 21.166], [8.103, 5.797, 23.563], [1.199, 6.039, 21.331], [6.403, 6.934, 21.066], [4.606, 3.939, 14.382], [1.101, 0.551, 23.563], [2.857, 10.135, 21.812], [6.362, 9.646, 24.042], [8.129, 4.96, 17.754], [5.388, 7.455, 14.868], [4.809, 7.988, 16.932], [6.418, 3.577, 13.056], [4.524, 10.45, 17.021], [10.04, 5.486, 14.185], [2.818, 7.341, 21.676], [10.468, 6.869, 11.627], [4.989, 3.576, 16.773], [1.561, 2.42, 20.987], [3.126, 8.894, 14.67], [1.929, 2.905, 12.071], [4.005, 10.088, 12.588], [9.967, 9.959, 17.713], [2.834, 6.811, 17.396], [6.727, 3.221, 18.219], [8.09, 1.062, 18.006], [9.849, 8.284, 19.327], [8.291, 5.95, 12.729], [6.343, 9.82, 21.978], [9.534, 3.502, 18.375], [0.705, 3.461, 16.88], [6.484, 10.114, 17.658], [1.795, 4.162, 14.195], [4.584, 4.599, 19.679], [1.605, 1.387, 16.026], [5.82, 1.458, 13.151], [0.895, 7.244, 14.78], [3.497, 6.09, 15.133], [6.256, 8.139, 18.931], [4.553, 7.499, 12.554]]}, "structure_after_r2SCAN": {"cell_angstrom": [10.5, 10.5, 31.0], "elements": "O O Si O O O O Si O O O Si O O O Si O Si Si O O O O O O O Si O Si Si O O O Si O O Si O Si O Si O O O O Si O O Si O Si O O O O Si O O Si O O Si Si O O Si Si O Si Si O O O O Hf O O O O O O O O O Hf Hf O Hf Hf O O Hf O Hf O O O Hf O Hf Hf O O O O O O Hf Hf O O O Hf Hf O O Hf O Hf O O Hf O O O Hf O O O O Hf Hf O Hf O O O Hf O O O O Hf Hf Pm O Sm Sm Pm O O Sm O O Sm Pm O Pm O Pm Sm O O O Sm O O O O O O O Pm O", "tags": "100010011000011001001011001001101010111110011001111100111000010011110011221211122212221211122112112121212221221112121211222212211112221121112121111111111111111111111111111111", "positions_angstrom": [[6.386, 9.14, 10.092], [10.329, 9.98, 5.645], [3.38, 1.358, 6.348], [6.757, 5.049, 8.542], [0.676, 9.094, 10.16], [6.169, 8.656, 5.845], [4.841, 9.188, 8.027], [6.557, 0.528, 14.126], [2.591, 0.864, 13.22], [3.032, 5.545, 5.42], [8.821, 7.913, 5.721], [7.364, 7.682, 6.389], [7.902, 3.769, 6.573], [8.238, 7.442, 10.44], [3.316, 1.99, 10.598], [0.332, 0.782, 6.464], [10.494, 8.426, 7.754], [4.262, 2.063, 9.317], [10.331, 9.633, 8.843], [9.469, 2.91, 8.569], [9.076, 4.954, 10.416], [4.723, 3.605, 9.17], [4.781, 6.034, 10.117], [5.47, 0.965, 9.447], [10.488, 4.592, 6.865], [1.016, 7.548, 5.455], [10.044, 3.769, 9.85], [3.54, 8.05, 6.083], [9.413, 3.357, 7.009], [3.858, 6.498, 11.357], [9.528, 1.898, 15.862], [0.295, 0.471, 8.067], [-0.017, 2.837, 11.055], [10.304, 8.426, 6.123], [2.493, 7.101, 10.698], [1.853, 0.997, 6.028], [1.208, 7.945, 11.176], [5.998, 1.484, 15.337], [1.44, 0.736, 14.32], [8.172, 0.719, 13.959], [1.829, 8.465, 14.242], [9.912, 2.078, 6.141], [6.963, 6.157, 6.085], [6.399, 4.253, 11.102], [0.886, 4.596, 9.344], [3.625, 4.202, 6.186], [1.872, 6.428, 7.586], [0.936, 9.755, 14.772], [7.702, 8.542, 9.41], [3.842, 9.596, 10.42], [5.705, 4.738, 9.746], [1.694, 8.611, 12.596], [3.558, 1.579, 7.955], [3.666, 2.724, 5.497], [3.3, 5.161, 12.236], [5.072, 9.871, 9.461], [6.021, 9.514, 14.319], [4.324, 0.111, 5.881], [2.386, 6.914, 6.102], [5.187, 4.408, 6.554], [7.48, 7.823, 7.988], [8.966, 6.317, 11.274], [4.714, 9.126, 6.426], [2.556, 3.998, 7.41], [8.112, 4.35, 19.584], [9.248, 1.904, 14.291], [3.334, 4.759, 13.843], [10.724, 1.574, 13.611], [6.7, 4.818, 6.931], [1.29, 4.928, 7.822], [8.762, 3.333, 13.724], [8.784, 9.748, 9.279], [6.459, 5.654, 25.018], [1.208, 8.408, 23.258], [3.016, 3.114, 19.105], [1.2, 5.68, 23.067], [6.716, 5.118, 15.811], [1.273, 9.882, 19.355], [8.254, 9.374, 19.351], [4.712, 8.41, 23.246], [4.711, 0.435, 23.061], [6.459, 0.404, 25.014], [2.929, 4.33, 17.168], [2.956, 5.656, 25.012], [9.961, 9.528, 23.556], [8.207, 1.691, 24.651], [2.982, 4.637, 21.306], [8.207, 6.94, 24.648], [1.04, 0.494, 20.993], [4.03, 1.879, 17.734], [4.251, 7.068, 19.071], [4.708, 1.693, 24.645], [4.707, 3.159, 23.256], [4.895, 0.386, 20.872], [9.776, 5.144, 16.056], [9.958, 8.093, 25.083], [6.36, 4.39, 21.439], [8.233, 0.016, 20.924], [6.456, 8.095, 25.07], [4.594, 5.88, 20.811], [4.708, 6.945, 24.64], [8.187, 6.661, 18.056], [6.456, 2.845, 25.08], [6.864, 1.334, 20.073], [1.204, 3.156, 23.255], [9.956, 5.651, 25.018], [8.214, 8.405, 23.258], [2.921, 8.575, 19.659], [9.954, 4.275, 23.548], [9.955, 2.843, 25.076], [1.524, 7.155, 18.995], [9.652, 1.358, 20.178], [8.172, 5.789, 20.966], [2.955, 4.276, 23.548], [10.01, 9.695, 21.51], [2.962, 8.094, 25.069], [1.32, 0.154, 17.379], [9.962, 0.402, 25.027], [10.306, 3.231, 19.751], [1.287, 4.543, 19.284], [2.956, 2.844, 25.075], [2.961, 9.527, 23.544], [8.214, 0.429, 23.07], [4.71, 5.68, 23.063], [10.032, 4.405, 21.412], [1.207, 1.691, 24.647], [2.963, 0.403, 25.012], [2.684, 9.153, 17.396], [1.292, 2.017, 18.203], [4.608, 9.74, 19.271], [6.273, 3.245, 19.732], [6.458, 4.276, 23.55], [8.205, 3.152, 23.256], [1.205, 6.942, 24.647], [4.455, 2.235, 20.38], [9.859, 6.838, 20.617], [8.206, 5.679, 23.066], [1.291, 5.911, 20.816], [6.506, 6.831, 20.626], [4.46, 3.592, 13.977], [1.204, 0.433, 23.066], [2.967, 10.007, 21.322], [6.465, 9.528, 23.545], [8.16, 4.806, 17.259], [5.756, 7.139, 14.584], [5.105, 7.789, 16.589], [6.559, 3.293, 12.95], [4.667, 10.23, 16.536], [10.192, 5.522, 13.96], [2.909, 7.207, 21.206], [10.529, 6.858, 11.603], [4.997, 3.44, 16.347], [1.621, 2.309, 20.592], [3.363, 8.823, 14.605], [1.92, 2.732, 11.982], [4.219, 9.841, 12.529], [10.038, 9.966, 17.3], [3.06, 6.761, 16.945], [6.841, 3.124, 17.737], [8.24, 0.973, 17.633], [9.933, 8.055, 18.64], [8.36, 6.104, 12.759], [6.436, 9.701, 21.481], [9.568, 3.361, 17.909], [0.883, 3.445, 16.49], [6.672, 10.012, 17.271], [1.792, 4.198, 14.07], [4.74, 4.483, 19.212], [1.906, 1.375, 15.733], [5.891, 1.102, 12.754], [1.223, 7.118, 14.865], [3.836, 5.883, 14.881], [6.351, 8.107, 18.579], [4.64, 7.411, 12.44]]}, "notes_on_the_results": {"known_limit": "Where our DFT code holds a lanthanide's 4f shell in the core, it uses pslibrary's PAW files with an added f projector. That projector was set by agreement with VASP, so a repeat in VASP isn't wholly independent. "}, "run_times": ["melt and quench of 2 cells with the learned potential PET-MAD, 64 runs (174 atoms): 3,325 to 5,804 s each on 4 vCPUs (AMD EPYC, Intel Xeon).", "r²SCAN relaxation in our DFT code, 128 runs (174 atoms): 193 to 1,130 s each on 16 vCPUs (AMD EPYC, Intel Xeon).", "HSE06 single point in our DFT code, 4 runs (174 atoms): 570 to 1,102 s each on 16 vCPUs (AMD EPYC, Intel Xeon)."]}